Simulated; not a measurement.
{"formula": "LaZn13", "space_group": "Fm-3c", "property": "electric field gradients and quadrupole couplings", "method": {"name": "r²SCAN", "program": "dft", "known_error": "In our tests on 74 crystals, 83 quadrupole couplings of various elements lay typically 10% from the measured ones, and within 25% four times in five, though small ones can be far off."}, "notes": ["The gradients are for atoms at rest. Vzz is the tensor's principal value of largest size. A coupling is the size of eQVzz/h, for the isotope's tabulated quadrupole moment Q (Stone, IAEA, INDC(NDS)-0833, 2021). A site's number counts its element's sites in the structure's order."], "caution": "Some of these results are doubtful; see the notes after them.", "structure": {"cell": {"a": 12.05}, "sites": [["La", "8a", 0.25, 0.25, 0.25], ["Zn", "8b", 0, 0, 0], ["Zn", "96i", 0, 0.1206, 0.1785]], "relaxed_in": "r²SCAN", "starting_structure": "a calculated one from the Materials Project"}, "values": {"sites": {"La": {"Vzz_1e21_V_per_m2": 0.0}, "Zn1": {"Vzz_1e21_V_per_m2": 0.0}, "Zn2": {"Vzz_1e21_V_per_m2": -1.36, "asymmetry": 0.86, "Vzz_axis": "along ⟨100⟩", "isotope": "67Zn", "quadrupole_coupling_size_MHz": 4.01, "highest_NQR_line_MHz": 1.08}}}, "ground_state": {"method": "r²SCAN", "program": "dft", "energy_above_hull_meV_per_atom": 0, "magnetic_order": "none"}, "notes_on_the_results": {"notes": ["Where the asymmetry is near 1, Vzz's sign and axis say little."]}, "run_times": {"this_property": ["r²SCAN single point with electric field gradients (28 atoms, 6×6×6 k-mesh): 11 s on 16 vCPUs (AMD EPYC).", "r²SCAN single point with electric field gradients (28 atoms, 5×5×5 k-mesh): 21 s on 4 vCPUs (AMD EPYC).", "Together these used 4.3 vCPU-minutes."]}}